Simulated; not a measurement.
{"title": "CH₃* + H* → CH₄(g), at facing atoms of two dimer rows (Ge–CH₃ and Sn–H) on Ge(001)-2×1", "sort": "recombinative desorption", "process": "epitaxy on Ge from the vapour, or its doping, pretreatment or contamination", "equation": "CH₃* + H* → CH₄(g)", "surface": "Ge(001)-2×1: rows of dimers, eight to a cell. It is clean but for the reacting site. The site is facing atoms of two dimer rows (Ge and Sn), of which the first bears CH₃ and the second H. In the equation, * marks a group on the surface.", "series": [{"series": "recombinative desorption, as the reaction changes (crystal: Ge; face: (001)-2×1; cover of the other sites: none; site: facing atoms of two dimer rows; site's atoms: Ge and Sn)", "what_changes": "the reaction", "here": "CH₃* + H* → CH₄(g), at facing atoms of two dimer rows (Ge–CH₃ and Sn–H)"}, {"series": "recombinative desorption, as the site's atoms change (reaction: CH₃* + H* → CH₄(g); crystal: Ge; face: (001)-2×1; cover of the other sites: none; site: facing atoms of two dimer rows)", "what_changes": "the site's atoms", "here": "at facing atoms of two dimer rows (Ge–CH₃ and Sn–H)"}, {"series": "recombinative desorption, as the site changes (reaction: CH₃* + H* → CH₄(g); crystal: Ge; face: (001)-2×1; cover of the other sites: none; site's atoms: Ge and Sn)", "what_changes": "the site", "here": "at facing atoms of two dimer rows (Ge–CH₃ and Sn–H)"}, {"series": "recombinative desorption, as the cover of the other sites changes (reaction: CH₃* + H* → CH₄(g); crystal: Ge; face: (001)-2×1; at facing atoms of two dimer rows (Ge–CH₃ and Sn–H))", "what_changes": "the cover of the other sites", "here": "none"}], "method": {"slab": "The slab has 7 atomic layers, and was built at the bulk's r²SCAN+rVV10 lattice constants. Its lowest two layers are held, as is the underside's ending of H. The top's reconstruction and cover were chosen, and weren't tested against others. For this record DFT relaxed all but the 64 held atoms of the slab's 149 (SnGe₁₁₁CH₃₆), in a periodic cell of 16.00 by 16.00 Å at 90° (2.56 nm²) that is 25 Å high.", "dft": "Plane-wave PAW DFT in our DFT code, with a cutoff of 510 eV (around which the plane waves fade out), the single k-point (0.25, 0.25), Gaussian smearing of 0.02 eV and a dipole correction. Each gas is one molecule in a box, at the same cutoff. Structures were converged on r²SCAN+rVV10's own forces, to 0.03 eV/Å unless a doubt says otherwise, by our optimiser, in which a learned potential only chooses the next point. Each energy is then a single point with a search for lower electronic states, magnetic ones included. The values in HSE06-D3(BJ), rev-vdW-DF2 and RPBE are such single points on r²SCAN+rVV10's structures, and not those methods' own minima or saddles. RPBE has no dispersion term, so can put a state that dispersion binds, as it does a large adsorbed molecule, far too high.", "search": "Paths were searched with the potential PET-MAD (PET-MAD-S 1.6, learned from r²SCAN without spin), with D3(BJ) added. From 1 choice of reacting atoms it relaxed 102 poses with the bonds half made, tried to climb from 8 of them to saddles, and drove the bonds from 10 other starts, and found 17 paths, repeats included. 2 of the lowest paths were then tried in DFT. The record gives one that runs downhill from the gas if there is one, and otherwise the lowest, preferring those without side reactions. Each saddle has a negative curvature in DFT, and was followed down on both sides. A lower path, or another reaction altogether, may exist.", "zero_point_terms": "They are harmonic, from the vibrations of 13 atoms at and around the reacting bonds, with all the others held. Each is for r²SCAN+rVV10's own states, and needn't suit a method whose value is between others."}, "known_errors": ["This sort of step missed our check against measurements. Against 6 measured barriers to the desorption of H₂ from Si, Ge and diamond, and of HCl and HBr from Ge, with zero-point terms added and the lowest of our mechanisms for each, r²SCAN+rVV10 was off by 0.33 eV on average (15% of their mean size), and too high in 4. On the same structures the error was 0.34 eV (15%) in HSE06-D3(BJ), 0.43 eV (19%) in rev-vdW-DF2, 0.49 eV (21%) in RPBE. Of 8 differences over 0.3 eV between those cases, r²SCAN+rVV10 had the right sign in 8, and was off by 0.63 eV (39%) on average. Most of the references rest on desorption peaks with an assumed prefactor, and are uncertain by about 15%. The largest misses, on diamond, are each for one mechanism. ", "In 94 random steps of this kind, a second search with two to four times the tries found a path more than 0.1 eV lower, or one with no barrier, in 6, where barriers averaged 1.0 eV. Six slower ones hadn't ended, and neither search can find a mechanism that wasn't among its routes.", "On our structures, mostly of non-metals, VASP's single points repeated 133 of r²SCAN+rVV10's barriers to 0.008 eV on average (1% of their mean size), and 159 reaction energies to 0.012 eV (1%). A finer k-mesh moved such values by under 0.01 eV on average (under 1%), and by 0.17 eV at most.", "Energies are electronic ones, extrapolated to no smearing, with no zero-point, thermal or entropy terms and no spin–orbit coupling. They hold for this slab and coverage, and the slab's size wasn't varied for this case."], "reacting_bonds": {"site_and_mechanism": "the two groups join and leave", "bonds_to_form": ["C146–H145"], "bonds_to_break": ["Ge11–C146", "Sn10–H145"]}, "outcome": "One saddle was found on the path.", "values": [{"quantity": "barrier", "definition": "The energy of the saddle less that of the surface before the step.", "eV": {"r²SCAN+rVV10": 1.8, "HSE06-D3(BJ)": 1.91, "rev-vdW-DF2": 1.58, "RPBE": 1.76}, "agreement": "The slab's 3 methods with dispersion span 0.33 eV, or 18% of r²SCAN+rVV10's value.", "zero_point_term_to_add_eV": {"r²SCAN+rVV10": -0.05}}, {"quantity": "reverse barrier", "definition": "The energy of the saddle less that of the path's end.", "eV": {"r²SCAN+rVV10": 1.74, "HSE06-D3(BJ)": 1.92, "rev-vdW-DF2": 1.77, "RPBE": 2.05}, "agreement": "The slab's 3 methods with dispersion span 0.18 eV, or 10% of r²SCAN+rVV10's value.", "zero_point_term_to_add_eV": {"r²SCAN+rVV10": -0.11}}, {"quantity": "reaction energy", "definition": "The energy of the products apart less that of the surface before the step. It's negative where the step releases energy. The surface after is the lowest of 3 relaxed forms.", "eV": {"r²SCAN+rVV10": 0.17, "HSE06-D3(BJ)": 0.11, "rev-vdW-DF2": -0.14, "RPBE": -0.46}, "agreement": "The slab's 3 methods with dispersion disagree on the sign, and span 0.31 eV, or 182% of r²SCAN+rVV10's value. RPBE, without dispersion, has the opposite sign to r²SCAN+rVV10.", "zero_point_term_to_add_eV": {"r²SCAN+rVV10": 0.04}}, {"quantity": "reaction energy before anything leaves", "definition": "The energy of the path's end less that of the surface before the step.", "eV": {"r²SCAN+rVV10": 0.07, "HSE06-D3(BJ)": -0.01, "rev-vdW-DF2": -0.19, "RPBE": -0.3}, "agreement": "The slab's 3 methods with dispersion disagree on the sign, and span 0.26 eV. RPBE, without dispersion, has the opposite sign to r²SCAN+rVV10.", "zero_point_term_to_add_eV": {"r²SCAN+rVV10": 0.07}}, {"quantity": "desorption energy of what leaves", "definition": "The energy of the products apart less that of the path's end. It includes the surface's relaxation afterwards, and no barrier to it was searched for.", "eV": {"r²SCAN+rVV10": 0.1, "HSE06-D3(BJ)": 0.12, "rev-vdW-DF2": 0.05, "RPBE": -0.17}, "agreement": "The slab's 3 methods with dispersion agree on the sign, and span 0.07 eV. RPBE, without dispersion, has the opposite sign to r²SCAN+rVV10.", "zero_point_term_to_add_eV": {"r²SCAN+rVV10": -0.02}}], "rate_constants": {"about": "log₁₀ of rates in s⁻¹ over one saddle at one site, by harmonic transition-state theory. Each takes its method's energies, and r²SCAN+rVV10's quantum vibrations of the atoms that the zero-point terms cover, with those under 50 cm⁻¹ raised to that. The spread is that of the methods with dispersion. It isn't the whole error, since tunnelling, other paths, anharmonic motion and the other atoms' entropy are left out. None is given where a barrier is too low for the theory, or from a molecule that the method binds by under 3kT. They haven't been checked against measurements, and aren't rates of growth or etching.", "tables": [{"of": "From the surface before the step over the saddle.", "rates": [{"celsius": 300, "log10_per_second": {"r²SCAN+rVV10": -2.7, "HSE06-D3(BJ)": -3.7, "rev-vdW-DF2": -0.7, "RPBE": -2.3}, "spread_in_decades": 3.0}, {"celsius": 400, "log10_per_second": {"r²SCAN+rVV10": -0.4, "HSE06-D3(BJ)": -1.2, "rev-vdW-DF2": 1.3, "RPBE": 0.0}, "spread_in_decades": 2.5}, {"celsius": 500, "log10_per_second": {"r²SCAN+rVV10": 1.4, "HSE06-D3(BJ)": 0.6, "rev-vdW-DF2": 2.8, "RPBE": 1.7}, "spread_in_decades": 2.2}]}]}, "states": {"about": "All of these are r²SCAN+rVV10's, unless a key names another method. An atom's number is its place in the cell, and a bonded neighbour is any atom within about 1.3 times the sum of the covalent radii, which at a saddle can be a mere contact. Energies count from the surface before the step, with any arriving gas far away. An imaginary wavenumber is from DFT's curvature along a direction that the optimiser's model gave, so its size is a lower limit. Stiff vibrations are the harmonic ones above 1300 cm⁻¹, of the atoms around the reacting bonds alone. Bader's charges are left out where their basins were doubtful, and on a slab with covalent bonds between like atoms, where their signs can mislead. Löwdin's are on another scale, and are too positive by the electrons that their orbitals miss, as their mean shows. A slab's gap and edges are those of the whole thin slab at its k-points, surface states and underside included, so they aren't the material's own. Those points omit Γ, so they can overstate even the slab's gap, and serve only to compare states. Where a molecule has no bound empty level, its LUMO is a state of its box. The dipole is the whole cell's, and is positive where its positive end is on top.", "in_order": [{"state": "the surface before the step", "is": "a minimum", "energy_eV": 0.0, "lengths_Å": {"C146–H145": 4.27, "Ge11–C146": 1.96, "Sn10–H145": 1.73}, "stiff_vibrations_per_cm": [1447, 1450, 1803, 3033, 3132, 3133], "bonded_neighbours_Å": {"Sn10": "H145 1.73, Ge26 2.63, Ge22 2.63, Ge9 2.76", "Ge11": "C146 1.96, Ge23 2.46, Ge27 2.46, Ge12 2.51", "H145": "Sn10 1.73", "C146": "H149 1.09, H148 1.09, H147 1.09, Ge11 1.96"}, "loewdin_charges_e": {"Sn10": 0.29, "Ge11": 0.32, "H145": -0.1, "C146": -0.67, "mean of all atoms": 0.03}, "gap_eV": {"r²SCAN+rVV10": 0.51, "HSE06-D3(BJ)": 0.84}, "band_edges_from_the_vacuum_eV": {"r²SCAN+rVV10": {"highest_filled": -5.0, "lowest_empty": -4.49}, "HSE06-D3(BJ)": {"highest_filled": -5.1, "lowest_empty": -4.26}}, "dipole_e_Å": 0.0}, {"state": "the path's start", "is": "a minimum", "energy_eV": 0.0, "lengths_Å": {"C146–H145": 4.2, "Ge11–C146": 1.96, "Sn10–H145": 1.74}}, {"state": "the saddle", "is": "a saddle", "energy_eV": 1.8, "lengths_Å": {"C146–H145": 1.64, "Ge11–C146": 2.43, "Sn10–H145": 1.9}, "angles_deg": {"Ge11–C146–H145": 162, "Sn10–H145–C146": 134}, "imaginary_wavenumber_per_cm": 1019, "stiff_vibrations_per_cm": [1353, 1375, 3088, 3274, 3294], "bonded_neighbours_Å": {"Sn10": "H145 1.90, Ge22 2.63, Ge26 2.63, Ge9 2.81", "Ge11": "C146 2.43, Ge27 2.48, Ge23 2.48, Ge12 2.57", "H145": "Sn10 1.90", "C146": "H147 1.08, H149 1.08, H148 1.08, Ge11 2.43"}, "loewdin_charges_e": {"Sn10": 0.31, "Ge11": 0.03, "H145": -0.02, "C146": -0.5, "mean of all atoms": 0.03}, "gap_eV": {"r²SCAN+rVV10": 0.58, "HSE06-D3(BJ)": 0.91}, "dipole_e_Å": 0.1}, {"state": "the path's end", "is": "a minimum", "energy_eV": 0.07, "lengths_Å": {"C146–H145": 1.09, "Ge11–C146": 4.2, "Sn10–H145": 2.9}, "stiff_vibrations_per_cm": [1322, 1337, 1548, 1549, 3011, 3100, 3125, 3156], "bonded_neighbours_Å": {"Sn10": "Ge22 2.62, Ge26 2.62, Ge9 2.73", "Ge11": "Ge27 2.53, Ge23 2.53, Ge12 2.53", "H145": "C146 1.09", "C146": "H149 1.09, H148 1.09, H147 1.09, H145 1.09"}, "loewdin_charges_e": {"Sn10": 0.43, "Ge11": -0.1, "H145": 0.19, "C146": -0.63, "mean of all atoms": 0.03}, "gap_eV": {"r²SCAN+rVV10": 0.74, "HSE06-D3(BJ)": 1.09}, "dipole_e_Å": 0.04}, {"state": "the surface after the step", "is": "a minimum", "bonded_neighbours_Å": {"Sn10": "Ge22 2.72, Ge26 2.72, Ge9 2.75", "Ge11": "Ge27 2.44, Ge23 2.44, Ge12 2.53"}, "loewdin_charges_e": {"Sn10": 0.09, "Ge11": 0.2, "mean of all atoms": 0.03}, "gap_eV": {"r²SCAN+rVV10": 0.74, "HSE06-D3(BJ)": 1.09}, "band_edges_from_the_vacuum_eV": {"r²SCAN+rVV10": {"highest_filled": -5.12, "lowest_empty": -4.38}, "HSE06-D3(BJ)": {"highest_filled": -5.21, "lowest_empty": -4.12}}, "dipole_e_Å": -0.07}, {"state": "the leaving gas", "is": "a molecule of CH₄", "lengths_Å": {"C146–H145": 1.09}, "bonded_neighbours_Å": {"H145": "C146 1.09", "C146": "H147 1.09, H148 1.09, H145 1.09, H149 1.09"}, "loewdin_charges_e": {"H145": 0.21, "C146": -0.65, "mean of all atoms": 0.04}, "homo_lumo_gap_eV": {"r²SCAN+rVV10": 9.74, "HSE06-D3(BJ)": 10.18}}]}, "structures": {"about": "Positions in Å of the reacting groups and the atoms that hold them, with the vacuum along +z. The slab is periodic in its plane, so two bonded atoms may be printed a cell apart. The minima and saddles are r²SCAN+rVV10's.", "the path's start": "Ge9 0.43 8.00 15.85; Sn10 3.18 8.00 15.54; Ge11 8.75 8.00 15.31; Ge12 11.22 8.00 14.91; Ge22 3.88 5.87 14.16; Ge23 8.04 6.01 14.05; Ge26 3.88 10.13 14.16; Ge27 8.04 9.99 14.05; H145 4.00 8.00 17.07; C146 8.19 8.00 17.19; H147 7.10 8.00 17.23; H148 8.57 7.11 17.69; H149 8.58 8.89 17.69", "the saddle": "Ge9 0.46 8.00 15.91; Sn10 3.24 8.00 15.48; Ge11 8.55 8.00 15.48; Ge12 11.07 8.00 14.98; Ge22 3.90 5.86 14.11; Ge23 8.07 6.05 14.02; Ge26 3.90 10.15 14.11; Ge27 8.07 9.95 14.02; H145 4.71 8.00 16.69; C146 6.34 8.00 16.50; H147 6.12 7.99 15.45; H148 6.42 7.07 17.05; H149 6.42 8.94 17.02", "the path's end": "Ge9 0.35 8.00 15.83; Sn10 2.98 8.00 15.13; Ge11 8.64 8.00 15.74; Ge12 11.03 8.00 14.90; Ge22 3.93 5.78 14.11; Ge23 8.09 6.13 14.13; Ge26 3.93 10.22 14.11; Ge27 8.09 9.87 14.13; H145 3.92 7.97 17.88; C146 5.01 7.97 17.84; H147 5.37 7.94 16.81; H148 5.38 7.08 18.35; H149 5.38 8.87 18.32"}, "run_times": ["relaxations with the learned potential PET-MAD and D3(BJ) (149 atoms): 73 s on 8 vCPUs (AMD EPYC).", "r²SCAN+rVV10 relaxation in our DFT code, with the learned potential PET-MAD choosing the steps, 10 runs (144 to 151 atoms): 97 to 1,244 s each on 16 vCPUs (AMD EPYC, Intel Xeon).", "r²SCAN+rVV10 single point in our DFT code, with a search for lower electronic states, 12 runs (144 to 149 atoms): 232 to 1,627 s each on 16 vCPUs (AMD EPYC, AMD EPYC 9755, Intel Xeon, Intel Xeon 6975P-C).", "search for the step's paths with the learned potential PET-MAD and D3(BJ) (149 atoms): 685 s on 16 vCPUs (Intel Xeon).", "r²SCAN+rVV10 search for saddles and their ends in our DFT code, with the learned potential PET-MAD choosing the steps (149 atoms): 4,067 s on 16 vCPUs (Intel Xeon).", "r²SCAN+rVV10 relaxation of a molecule in our DFT code, with the learned potential PET-MAD choosing the steps (5 atoms): 29 s on 8 vCPUs (Intel Xeon).", "r²SCAN+rVV10 single point of a molecule in our DFT code, with a search for lower electronic states (5 atoms): 22 s on 8 vCPUs (Intel Xeon).", "rev-vdW-DF2 single point of a molecule in our DFT code, with a search for lower electronic states (5 atoms): 22 s on 8 vCPUs (Intel Xeon).", "RPBE single point of a molecule in our DFT code, with a search for lower electronic states (5 atoms): 10 s on 8 vCPUs (AMD EPYC 9755).", "HSE06-D3(BJ) single point of a molecule in our DFT code, with a search for lower electronic states (5 atoms): 22 s on 8 vCPUs (Intel Xeon).", "rev-vdW-DF2 single point in our DFT code, with a search for lower electronic states (149 atoms): 251 s on 16 vCPUs (Intel Xeon).", "RPBE single point in our DFT code, with a search for lower electronic states (149 atoms): 199 s on 16 vCPUs (Intel Xeon).", "HSE06-D3(BJ) single point in our DFT code, with a search for lower electronic states (149 atoms): 47 s on one H100.", "rev-vdW-DF2 single points on 3 structures in our DFT code, with a search for lower electronic states (149 atoms): 1,256 s on 16 vCPUs (Intel Xeon).", "RPBE single points on 3 structures in our DFT code, with a search for lower electronic states (149 atoms): 965 s on 16 vCPUs (Intel Xeon).", "HSE06-D3(BJ) single points on 3 structures in our DFT code, with a search for lower electronic states (149 atoms): 132 s on one H100.", "r²SCAN+rVV10 force constants by finite differences in our DFT code, 4 runs (144 to 149 atoms): 1,217 to 3,420 s each on 16 vCPUs (AMD EPYC, Intel Xeon).", "r²SCAN+rVV10 force constants by finite differences in our DFT code (5 atoms): 130 s on 8 vCPUs (AMD EPYC 9755)."]}